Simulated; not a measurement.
{"formula": "Cs5Fe3O6", "space_group": "P2_12_12_1", "property": "magnetic ordering temperature, exchange couplings and magnons", "method": {"name": "r²SCAN linear response, with a classical Monte Carlo", "program": "The DFT code and UppASD 6.0.2", "known_error": "On insulators it came within a fifth of the measured ordering temperature for 10 of 16 in our first test, but within a quarter for only 3 of 11 in a second, where it gave 0.5 to 5 times the measured one."}, "notes": ["The spins are turned slightly, with all the electrons free to relax, and the energy is mapped on E = −Σ J e·e over pairs of unit vectors, so a positive J favours parallel spins.", "In a ferrimagnet the Curie–Weiss temperature describes only the susceptibility far above the transition, and says little about the transition itself.", "The response is on a k-mesh of 18 points, with 572 empty bands and a smearing of 0.05 eV.", "The response leaves out the U with which the crystal was relaxed.", "The Curie–Weiss temperature is much rougher than an ordering temperature, and can have the wrong sign where couplings compete.", "A coupling's neighbours are the number of such pairs that an atom of its first site has, on average.", "For Cr, Mn, Fe and Ni, r²SCAN's couplings are about 1.1 to 1.7 times too strong (judging by Alaei et al., arXiv:2504.15764). Classical spins order too low, which partly hides that in the temperature.", "An element's sites are numbered as they come in the structure.", "The remaining notes are on the crystal's structure and ground state.", "In our tests on oxides, the gap in r²SCAN with a U missed measured ones by 0.5 eV on average, and was about as often too wide as too narrow.", "r²SCAN+U can choose the wrong magnetic order, or give one to a crystal that really has none."], "structure": {"cell": {"a": 8.011, "b": 9.393, "c": 17.192}, "sites": [["Cs", "4a", 0.0223, 0.2282, 0.1092], ["Cs", "4a", 0.0146, 0.7913, 0.1573], ["Cs", "4a", 0.0453, 0.306, 0.8859], ["Cs", "4a", 0.1986, 0.5141, 0.709], ["Cs", "4a", 0.2602, 0.9316, 0.9736], ["Fe", "4a", -0.0073, 0.2, 0.6347], ["Fe", "4a", 0.2114, 0.4627, 0.5057], ["Fe", "4a", 0.232, 0.9666, 0.7578], ["O", "4a", 0.0711, 0.9833, 0.3047], ["O", "4a", 0.1028, 0.8053, 0.7833], ["O", "4a", 0.1052, 0.322, 0.5655], ["O", "4a", 0.1464, 0.0624, 0.6697], ["O", "4a", 0.185, 0.606, 0.915], ["O", "4a", 0.2033, 0.6547, 0.5258]], "relaxed_in": "r²SCAN+U (U = 2.5 eV on Fe)", "starting_structure": "a calculated one from the Materials Cloud three-dimensional crystals database, as copied in the data set Massive Atomic Diversity"}, "values": {"curie_temperature_K": 459, "mean_field_temperature_K": 1030, "curie_weiss_temperature_K": -981, "model_keeps_the_order": true, "magnon_bandwidth_meV": 165, "spin_wave_stiffness_meV_Å2": 768, "exchange_stiffness_pJ_per_m": 2.9, "mean_spins_with_what_they_induce_μB": {"Fe1": 4.57, "Fe2": 3.78, "Fe3": 3.79}, "chief_couplings": [{"pair": "Fe1–Fe3", "distance_Å": 3.6, "neighbours": 2, "spins": "opposed", "J_meV": -89.3}, {"pair": "Fe1–Fe2", "distance_Å": 3.64, "neighbours": 1, "spins": "opposed", "J_meV": -95.2}, {"pair": "Fe1–Fe2", "distance_Å": 3.75, "neighbours": 1, "spins": "opposed", "J_meV": -96.4}]}, "ground_state": {"method": "r²SCAN+U", "program": "dft", "energy_above_hull_meV_per_atom": 1, "magnetic_order": "ferrimagnetic"}, "notes_on_the_results": {"notes": ["In this calculation it is an insulator. The moments on O1 (0.17 μB) and O6 (0.16 μB) count as induced, and not as spins.", "All of one atom's couplings add up to: Fe1 +374, Fe2 +196, Fe3 +185 meV. In such a sum each counts as positive where it favours this order. The model fades them out between 7 and 14 Å, and each sum is of the faded ones, though the chief couplings are given whole. In the model, parallel spins lie 247 meV per spin above this order, with the structure held.", "In the model this order is stable against every small turn, so no spiral, canting or other order lies lower.", "The magnons are from linear spin-wave theory without anisotropy. Their stiffness is the geometric mean of three principal values that run from 540 to 1200 meV Å².", "With the same couplings, quantum spins that all had one S would have mean-field and Curie–Weiss temperatures (S + 1)/S times as large as these classical ones. But the model's moments differ in size, and if the real spins do too, no such factor holds."]}, "run_times": {"this_property": ["r²SCAN single point (56 atoms, 18 k-points, spin-polarised, light settings): 5.0 min on 16 vCPUs (Intel Xeon).", "r²SCAN single point with exchange couplings (56 atoms, 18 k-points, spin-polarised): 43 min on 32 vCPUs (Intel Xeon).", "UppASD, classical Heisenberg Monte Carlo temperature scan with the model's ground state and spin waves (12 spins and 632 couplings per cell, supercells of some thousands of spins): 16 s on 16 vCPUs (AMD EPYC).", "Together these used 25 vCPU-hours."]}}